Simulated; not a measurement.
{"series": "dissociative adsorption, as the site changes (reaction: Al(CH₃)₃(g) → Al(CH₃)₂* + CH₃*; crystal: AlN; face: (10-10); cover of the other sites: none)", "what_changes": "the site", "about": "These values are gathered from the members' own records, and the series may have further members that aren't given here. A pair of members is compared in the methods that have both. The methods disagree on it if two put it in opposite orders, each by more than any stated margin, and it's otherwise too close to tell if one is within that margin. Signs are counted likewise. A percentage is null where the mean size is within the margin. Agreement between methods doesn't show that they're right.", "quantities": [{"quantity": "the barrier from the lowest earlier minimum on the surface to the saddle, in eV", "methods_and_checks": ["Plane-wave PAW DFT on slabs in the DFT code, with no zero-point terms. A learned potential proposed the structures, r²SCAN+rVV10 converged them, and any other method is a single point on those. This sort of step missed our check against measurements. Against 3 measured activation energies of hydrides' and HCl's sticking on Si(001) and Ge(001), with zero-point terms added and the lowest of our mechanisms for each, r²SCAN+rVV10 was off by 0.33 eV on average (98% of their mean size), and too low in each. On the same structures the error was 0.26 eV (77%) in HSE06-D3(BJ), 0.21 eV (62%) in rev-vdW-DF2, 0.19 eV (57%) in RPBE. An apparent activation energy of sticking is only a rough measure of the saddle's energy from the gas. RPBE has no dispersion term, so can put a state that dispersion binds, as it does a large adsorbed molecule, far too high. The methods' agreement is therefore also counted without it."], "members": [{"member": "at two bonded surface atoms (bare Al and bare N)", "note": "In its lowest product a fragment is also bonded to a further atom of the surface, and other members may have missed such a form.", "r²SCAN+rVV10": 0.07, "HSE06-D3(BJ)": 0.07, "rev-vdW-DF2": 0.05, "RPBE": 0.07, "ωB97M-V": 0.02}, {"member": "at two top atoms that face each other across a trough (bare Al and bare N)", "note": "Its own record lists a doubt. Its saddle is very loose, or another motion's.", "r²SCAN+rVV10": 0.39, "HSE06-D3(BJ)": 0.41, "rev-vdW-DF2": 0.4, "RPBE": 0.46, "ωB97M-V": 0.39}], "agreement": {"margin": 0.03, "all methods but RPBE": {"on_each_member's_sign": {"agree": 1, "disagree": 0, "too_close_to_tell": 1}, "on_each_pair's_order": {"agree": 1, "disagree": 0}}, "all methods": {"on_each_member's_sign": {"agree": 1, "disagree": 0, "too_close_to_tell": 1}, "on_each_pair's_order": {"agree": 1, "disagree": 0}}, "HSE06-D3(BJ) against r²SCAN+rVV10": {"on_each_member's_sign": {"agree": 2, "disagree": 0}, "on_each_pair's_order": {"agree": 1, "disagree": 0}, "mean_difference": 0.01, "mean_absolute_difference_as_percent_of_the_mean_size": 4.3, "mean_absolute_difference_in_changes_between_members_as_percent_of_their_mean_size": 6.2}, "rev-vdW-DF2 against r²SCAN+rVV10": {"on_each_member's_sign": {"agree": 2, "disagree": 0}, "on_each_pair's_order": {"agree": 1, "disagree": 0}, "mean_difference": -0.005, "mean_absolute_difference_as_percent_of_the_mean_size": 6.5, "mean_absolute_difference_in_changes_between_members_as_percent_of_their_mean_size": 9.4}, "ωB97M-V against r²SCAN+rVV10": {"on_each_member's_sign": {"agree": 1, "disagree": 0, "too_close_to_tell": 1}, "on_each_pair's_order": {"agree": 1, "disagree": 0}, "mean_difference": -0.025, "mean_absolute_difference_as_percent_of_the_mean_size": 10.9, "mean_absolute_difference_in_changes_between_members_as_percent_of_their_mean_size": 15.6}, "RPBE against r²SCAN+rVV10": {"on_each_member's_sign": {"agree": 2, "disagree": 0}, "on_each_pair's_order": {"agree": 1, "disagree": 0}, "mean_difference": 0.035, "mean_absolute_difference_as_percent_of_the_mean_size": 15.2, "mean_absolute_difference_in_changes_between_members_as_percent_of_their_mean_size": 21.9}}}, {"quantity": "the largest rise on the whole way from the reactants to the products, any desorption included, in eV", "methods_and_checks": ["Plane-wave PAW DFT on slabs in the DFT code, with no zero-point terms. A learned potential proposed the structures, r²SCAN+rVV10 converged them, and any other method is a single point on those. This sort of step missed our check against measurements. Against 3 measured activation energies of hydrides' and HCl's sticking on Si(001) and Ge(001), with zero-point terms added and the lowest of our mechanisms for each, r²SCAN+rVV10 was off by 0.33 eV on average (98% of their mean size), and too low in each. On the same structures the error was 0.26 eV (77%) in HSE06-D3(BJ), 0.21 eV (62%) in rev-vdW-DF2, 0.19 eV (57%) in RPBE. An apparent activation energy of sticking is only a rough measure of the saddle's energy from the gas. RPBE has no dispersion term, so can put a state that dispersion binds, as it does a large adsorbed molecule, far too high. The methods' agreement is therefore also counted without it."], "members": [{"member": "at two bonded surface atoms (bare Al and bare N)", "note": "In its lowest product a fragment is also bonded to a further atom of the surface, and other members may have missed such a form.", "r²SCAN+rVV10": 0.07, "HSE06-D3(BJ)": 0.07, "rev-vdW-DF2": 0.05, "RPBE": 0.07, "ωB97M-V": 0.02}, {"member": "at two top atoms that face each other across a trough (bare Al and bare N)", "note": "Its own record lists a doubt. Its saddle is very loose, or another motion's.", "r²SCAN+rVV10": 0.39, "HSE06-D3(BJ)": 0.41, "rev-vdW-DF2": 0.4, "RPBE": 0.46, "ωB97M-V": 0.39}], "agreement": {"margin": 0.03, "all methods but RPBE": {"on_each_member's_sign": {"agree": 1, "disagree": 0, "too_close_to_tell": 1}, "on_each_pair's_order": {"agree": 1, "disagree": 0}}, "all methods": {"on_each_member's_sign": {"agree": 1, "disagree": 0, "too_close_to_tell": 1}, "on_each_pair's_order": {"agree": 1, "disagree": 0}}, "HSE06-D3(BJ) against r²SCAN+rVV10": {"on_each_member's_sign": {"agree": 2, "disagree": 0}, "on_each_pair's_order": {"agree": 1, "disagree": 0}, "mean_difference": 0.01, "mean_absolute_difference_as_percent_of_the_mean_size": 4.3, "mean_absolute_difference_in_changes_between_members_as_percent_of_their_mean_size": 6.2}, "rev-vdW-DF2 against r²SCAN+rVV10": {"on_each_member's_sign": {"agree": 2, "disagree": 0}, "on_each_pair's_order": {"agree": 1, "disagree": 0}, "mean_difference": -0.005, "mean_absolute_difference_as_percent_of_the_mean_size": 6.5, "mean_absolute_difference_in_changes_between_members_as_percent_of_their_mean_size": 9.4}, "ωB97M-V against r²SCAN+rVV10": {"on_each_member's_sign": {"agree": 1, "disagree": 0, "too_close_to_tell": 1}, "on_each_pair's_order": {"agree": 1, "disagree": 0}, "mean_difference": -0.025, "mean_absolute_difference_as_percent_of_the_mean_size": 10.9, "mean_absolute_difference_in_changes_between_members_as_percent_of_their_mean_size": 15.6}, "RPBE against r²SCAN+rVV10": {"on_each_member's_sign": {"agree": 2, "disagree": 0}, "on_each_pair's_order": {"agree": 1, "disagree": 0}, "mean_difference": 0.035, "mean_absolute_difference_as_percent_of_the_mean_size": 15.2, "mean_absolute_difference_in_changes_between_members_as_percent_of_their_mean_size": 21.9}}}, {"quantity": "the saddle's energy from the gas, in eV", "methods_and_checks": ["Plane-wave PAW DFT on slabs in the DFT code, with no zero-point terms. A learned potential proposed the structures, r²SCAN+rVV10 converged them, and any other method is a single point on those. This sort of step missed our check against measurements. Against 3 measured activation energies of hydrides' and HCl's sticking on Si(001) and Ge(001), with zero-point terms added and the lowest of our mechanisms for each, r²SCAN+rVV10 was off by 0.33 eV on average (98% of their mean size), and too low in each. On the same structures the error was 0.26 eV (77%) in HSE06-D3(BJ), 0.21 eV (62%) in rev-vdW-DF2, 0.19 eV (57%) in RPBE. An apparent activation energy of sticking is only a rough measure of the saddle's energy from the gas. RPBE has no dispersion term, so can put a state that dispersion binds, as it does a large adsorbed molecule, far too high. The methods' agreement is therefore also counted without it."], "members": [{"member": "at two bonded surface atoms (bare Al and bare N)", "note": "In its lowest product a fragment is also bonded to a further atom of the surface, and other members may have missed such a form.", "r²SCAN+rVV10": -2.94, "HSE06-D3(BJ)": -3.17, "rev-vdW-DF2": -2.66, "RPBE": -1.62, "ωB97M-V": -3.04}, {"member": "at two top atoms that face each other across a trough (bare Al and bare N)", "note": "Its own record lists a doubt. Its saddle is very loose, or another motion's.", "r²SCAN+rVV10": -2.63, "HSE06-D3(BJ)": -2.84, "rev-vdW-DF2": -2.31, "RPBE": -1.23, "ωB97M-V": -2.67}], "agreement": {"margin": 0.03, "all methods but RPBE": {"on_each_member's_sign": {"agree": 2, "disagree": 0}, "on_each_pair's_order": {"agree": 1, "disagree": 0}}, "all methods": {"on_each_member's_sign": {"agree": 2, "disagree": 0}, "on_each_pair's_order": {"agree": 1, "disagree": 0}}, "HSE06-D3(BJ) against r²SCAN+rVV10": {"on_each_member's_sign": {"agree": 2, "disagree": 0}, "on_each_pair's_order": {"agree": 1, "disagree": 0}, "mean_difference": -0.22, "mean_absolute_difference_as_percent_of_the_mean_size": 7.9, "mean_absolute_difference_in_changes_between_members_as_percent_of_their_mean_size": 6.5}, "rev-vdW-DF2 against r²SCAN+rVV10": {"on_each_member's_sign": {"agree": 2, "disagree": 0}, "on_each_pair's_order": {"agree": 1, "disagree": 0}, "mean_difference": 0.3, "mean_absolute_difference_as_percent_of_the_mean_size": 10.8, "mean_absolute_difference_in_changes_between_members_as_percent_of_their_mean_size": 12.9}, "ωB97M-V against r²SCAN+rVV10": {"on_each_member's_sign": {"agree": 2, "disagree": 0}, "on_each_pair's_order": {"agree": 1, "disagree": 0}, "mean_difference": -0.07, "mean_absolute_difference_as_percent_of_the_mean_size": 2.5, "mean_absolute_difference_in_changes_between_members_as_percent_of_their_mean_size": 19.4}, "RPBE against r²SCAN+rVV10": {"on_each_member's_sign": {"agree": 2, "disagree": 0}, "on_each_pair's_order": {"agree": 1, "disagree": 0}, "mean_difference": 1.36, "mean_absolute_difference_as_percent_of_the_mean_size": 48.8, "mean_absolute_difference_in_changes_between_members_as_percent_of_their_mean_size": 25.8}}}, {"quantity": "the adsorption energy, in eV", "methods_and_checks": ["Plane-wave PAW DFT on slabs in the DFT code, with no zero-point terms. A learned potential proposed the structures, r²SCAN+rVV10 converged them, and any other method is a single point on those. This sort of step missed our check against measurements. Against 3 measured activation energies of hydrides' and HCl's sticking on Si(001) and Ge(001), with zero-point terms added and the lowest of our mechanisms for each, r²SCAN+rVV10 was off by 0.33 eV on average (98% of their mean size), and too low in each. On the same structures the error was 0.26 eV (77%) in HSE06-D3(BJ), 0.21 eV (62%) in rev-vdW-DF2, 0.19 eV (57%) in RPBE. An apparent activation energy of sticking is only a rough measure of the saddle's energy from the gas. RPBE has no dispersion term, so can put a state that dispersion binds, as it does a large adsorbed molecule, far too high. The methods' agreement is therefore also counted without it."], "members": [{"member": "at two bonded surface atoms (bare Al and bare N)", "note": "In its lowest product a fragment is also bonded to a further atom of the surface, and other members may have missed such a form.", "r²SCAN+rVV10": -3.02, "HSE06-D3(BJ)": -3.25, "rev-vdW-DF2": -2.71, "RPBE": -1.69, "ωB97M-V": -3.06}, {"member": "at two top atoms that face each other across a trough (bare Al and bare N)", "note": "Its own record lists a doubt.", "r²SCAN+rVV10": -3.02, "HSE06-D3(BJ)": -3.25, "rev-vdW-DF2": -2.71, "RPBE": -1.69, "ωB97M-V": -3.06}], "agreement": {"margin": 0.03, "all methods but RPBE": {"on_each_member's_sign": {"agree": 2, "disagree": 0}, "on_each_pair's_order": {"agree": 0, "disagree": 0, "too_close_to_tell": 1}}, "all methods": {"on_each_member's_sign": {"agree": 2, "disagree": 0}, "on_each_pair's_order": {"agree": 0, "disagree": 0, "too_close_to_tell": 1}}, "HSE06-D3(BJ) against r²SCAN+rVV10": {"on_each_member's_sign": {"agree": 2, "disagree": 0}, "on_each_pair's_order": {"agree": 0, "disagree": 0, "too_close_to_tell": 1}, "mean_difference": -0.23, "mean_absolute_difference_as_percent_of_the_mean_size": 7.6, "mean_absolute_difference_in_changes_between_members_as_percent_of_their_mean_size": null}, "rev-vdW-DF2 against r²SCAN+rVV10": {"on_each_member's_sign": {"agree": 2, "disagree": 0}, "on_each_pair's_order": {"agree": 0, "disagree": 0, "too_close_to_tell": 1}, "mean_difference": 0.31, "mean_absolute_difference_as_percent_of_the_mean_size": 10.3, "mean_absolute_difference_in_changes_between_members_as_percent_of_their_mean_size": null}, "ωB97M-V against r²SCAN+rVV10": {"on_each_member's_sign": {"agree": 2, "disagree": 0}, "on_each_pair's_order": {"agree": 0, "disagree": 0, "too_close_to_tell": 1}, "mean_difference": -0.04, "mean_absolute_difference_as_percent_of_the_mean_size": 1.3, "mean_absolute_difference_in_changes_between_members_as_percent_of_their_mean_size": null}, "RPBE against r²SCAN+rVV10": {"on_each_member's_sign": {"agree": 2, "disagree": 0}, "on_each_pair's_order": {"agree": 0, "disagree": 0, "too_close_to_tell": 1}, "mean_difference": 1.33, "mean_absolute_difference_as_percent_of_the_mean_size": 44.0, "mean_absolute_difference_in_changes_between_members_as_percent_of_their_mean_size": null}}}, {"quantity": "the reaction energy, in eV", "methods_and_checks": ["Plane-wave PAW DFT on slabs in the DFT code, with no zero-point terms. A learned potential proposed the structures, r²SCAN+rVV10 converged them, and any other method is a single point on those. This sort of step missed our check against measurements. Against 3 measured activation energies of hydrides' and HCl's sticking on Si(001) and Ge(001), with zero-point terms added and the lowest of our mechanisms for each, r²SCAN+rVV10 was off by 0.33 eV on average (98% of their mean size), and too low in each. On the same structures the error was 0.26 eV (77%) in HSE06-D3(BJ), 0.21 eV (62%) in rev-vdW-DF2, 0.19 eV (57%) in RPBE. An apparent activation energy of sticking is only a rough measure of the saddle's energy from the gas. RPBE has no dispersion term, so can put a state that dispersion binds, as it does a large adsorbed molecule, far too high. The methods' agreement is therefore also counted without it."], "members": [{"member": "at two bonded surface atoms (bare Al and bare N)", "note": "In its lowest product a fragment is also bonded to a further atom of the surface, and other members may have missed such a form.", "r²SCAN+rVV10": -3.52, "HSE06-D3(BJ)": -3.78, "rev-vdW-DF2": -3.19, "RPBE": -2.14, "ωB97M-V": -3.57}, {"member": "at two top atoms that face each other across a trough (bare Al and bare N)", "note": "Its own record lists a doubt.", "r²SCAN+rVV10": -3.36, "HSE06-D3(BJ)": -3.62, "rev-vdW-DF2": -3.03, "RPBE": -2.01, "ωB97M-V": -3.4}], "agreement": {"margin": 0.03, "all methods but RPBE": {"on_each_member's_sign": {"agree": 2, "disagree": 0}, "on_each_pair's_order": {"agree": 1, "disagree": 0}}, "all methods": {"on_each_member's_sign": {"agree": 2, "disagree": 0}, "on_each_pair's_order": {"agree": 1, "disagree": 0}}, "HSE06-D3(BJ) against r²SCAN+rVV10": {"on_each_member's_sign": {"agree": 2, "disagree": 0}, "on_each_pair's_order": {"agree": 1, "disagree": 0}, "mean_difference": -0.26, "mean_absolute_difference_as_percent_of_the_mean_size": 7.6, "mean_absolute_difference_in_changes_between_members_as_percent_of_their_mean_size": 0.0}, "rev-vdW-DF2 against r²SCAN+rVV10": {"on_each_member's_sign": {"agree": 2, "disagree": 0}, "on_each_pair's_order": {"agree": 1, "disagree": 0}, "mean_difference": 0.33, "mean_absolute_difference_as_percent_of_the_mean_size": 9.6, "mean_absolute_difference_in_changes_between_members_as_percent_of_their_mean_size": 0.0}, "ωB97M-V against r²SCAN+rVV10": {"on_each_member's_sign": {"agree": 2, "disagree": 0}, "on_each_pair's_order": {"agree": 1, "disagree": 0}, "mean_difference": -0.045, "mean_absolute_difference_as_percent_of_the_mean_size": 1.3, "mean_absolute_difference_in_changes_between_members_as_percent_of_their_mean_size": 6.2}, "RPBE against r²SCAN+rVV10": {"on_each_member's_sign": {"agree": 2, "disagree": 0}, "on_each_pair's_order": {"agree": 1, "disagree": 0}, "mean_difference": 1.36, "mean_absolute_difference_as_percent_of_the_mean_size": 39.7, "mean_absolute_difference_in_changes_between_members_as_percent_of_their_mean_size": 18.7}}}]}